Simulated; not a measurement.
{"formula": "VBO3", "space_group": "R-3c", "property": "vacancy", "of": {"defect": "B vacancy", "charge": 0}, "method": {"name": "r²SCAN+U (U = 1 eV on V) supercell, relaxed in a fixed cell", "program": "dft", "known_error": ""}, "notes": ["It is in a ferromagnetic supercell of 110 atoms that repeats every 10.1 Å.", "In the compound the chemical potential of B is at most its element's, and wherever it is lower, the vacancy costs less by as much.", "Only the neutral defect was calculated, though in a crystal with a gap a charged one may cost less.", "The remaining notes are on the crystal's structure and ground state.", "The measured crystal that matches it was made under high pressure, and may be only metastable at normal pressure.", "In our tests on oxides, the gap in r²SCAN with a U missed measured ones by 0.5 eV on average, and was about as often too wide as too narrow.", "r²SCAN+U can choose the wrong magnetic order, or give one to a crystal that really has none."], "values": {"formation_energy_with_its_atom_put_in_its_element_eV": 4.89, "element_as": "α-rhombohedral B (space group R-3m)", "change_of_net_moment_muB": -3.0}, "structure": {"cell": {"a": 4.628, "c": 14.55}, "sites": [["V", "6b", 0, 0, 0], ["B", "6a", 0, 0, 0.25], ["O", "18e", 0.2976, 0, 0.25]], "relaxed_in": "r²SCAN+U (U = 1 eV on V)", "starting_structure": "a measured one from the Crystallography Open Database"}, "ground_state": {"method": "r²SCAN+U", "program": "dft", "energy_above_hull_meV_per_atom": 0, "magnetic_order": "ferromagnetic"}, "notes_on_the_results": {"notes": ["Relaxing moves the nearest atoms: 3 O by 0.29 Å outwards on average.", "The crystal's gap in r²SCAN+U is 1.13 eV, and the vacancy leaves no level deep in it, and no free electrons or holes. Its empty levels lie down to about 0.1 eV under the conduction band.", "If B's charge in the crystal is +3, as was assumed, its vacancy leaves three holes. A U can hold them on single atoms, so relaxations were started with them on chosen atoms, and with none chosen. In the lowest, they go mainly to 3 V at 2.9 Å from the empty site. The moment within those atoms' spheres is 0.9 μB, against 1.6 in the crystal. Every start ended in that state. No start put a lone hole on a single anion. Other placements may be lower.", "A learned potential (PET-OMat) gave DFT its first guess, and found no other low minimum by pushing the atoms around this vacancy. Two further starting structures for DFT had a new bond between two of the vacancy's anions, or one anion moved into the empty site. Those gave no clearly lower form. Also relaxed: the same site from a starting structure with an anion in the empty site, 6.07 eV higher (its largest move is O's 1.25 Å, its shortest new contact is O–O at 1.45 Å and its highest filled level lies about 1.0 eV above the valence band)."]}, "run_times": {"this_property": ["The learned potential PET-OMat, relaxations of a supercell with a vacancy (109 atoms, 1 defect position): 95 s on 16 vCPUs (AMD EPYC).", "r²SCAN+U relaxation in a fixed cell, 10 runs (8 k-points, spin-polarised): from 83 s (110 atoms, 4 steps) to 4.6 min (109 atoms, 15 steps) on 16 vCPUs (AMD EPYC), summing to 28 min.", "r²SCAN+U single point (10 atoms, 88 k-points, spin-polarised): 15 s on 4 vCPUs (AMD EPYC).", "r²SCAN+U single point, 2 runs (spin-polarised): 13 s (10 atoms, 297 k-points) and 3.0 min (109 atoms, 3×3×3 k-mesh) on 16 vCPUs (AMD EPYC).", "Together these used 8.8 vCPU-hours.", "Its runs, timed or not, include those on the perfect crystal, but not any shared ones behind its element's energy."]}}